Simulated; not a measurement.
{"formula": "Y2FeRhAl4", "space_group": "Amm2", "property": "altermagnetism and spin splitting", "method": {"name": "r²SCAN", "program": "dft", "known_error": "Its classing of a given order agreed with a second analysis for all 137 antiferromagnets in our tests, so it is as sure as the calculated order and structure."}, "notes": ["The remaining notes are on the crystal's structure and ground state.", "r²SCAN puts the magnetic metals Cr, Fe and Co too low in energy beside many of their compounds, so one that has been made can seem unstable, most of all where that element is among its competing phases.", "r²SCAN can give a metal moments that are too large, or that the real one lacks, and can choose the wrong order."], "caution": "The crystal's structure or ground state is in some doubt; see the notes after the results.", "structure": {"cell": {"a": 7.041, "b": 4.121, "c": 10.28}, "sites": [["Y", "2a", 0, 0, 0], ["Y", "2b", 0.5, 0, 0.1311], ["Fe", "2a", 0, 0, 0.2779], ["Rh", "2b", 0.5, 0, 0.854], ["Al", "4c", 0.1936, 0, 0.7199], ["Al", "4c", 0.3041, 0, 0.4122]], "relaxed_in": "r²SCAN", "starting_structure": "a calculated one from the Open Quantum Materials Database"}, "values": {"is_altermagnet": false, "largest_spin_moment_within_a_sphere_μB": 2.28}, "ground_state": {"method": "r²SCAN", "program": "dft", "energy_above_hull_meV_per_atom": 72, "magnetic_order": "antiferromagnetic"}, "notes_on_the_results": {"notes": ["In the calculated order, spins are parallel out to 5.54 Å, and opposed in all of the Fe–Fe pairs at 7.04 Å and in none at 8.04 Å. The real crystal's pattern can be another.", "It isn't an altermagnet, since a translation takes one spin's atoms to the other's, which makes the two spins' bands the same at every k-point. None of the orders that were searched is one.", "The remaining notes are on the crystal's structure and ground state.", "A non-collinear magnetic order, of which none was calculated, is likely to be lower."]}}